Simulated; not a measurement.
{"material": "amorphous SiO₂/largely crystalline HfO₂ with an oxide layer of 75% Nb and 25% Dy", "family": "dipole layers between amorphous silica and largely crystalline hafnia", "design": {"dopant": "Dy", "codopant": "Nb", "share": 75}, "added_cations_1e14_per_cm2": {"Dy": 1.81, "Nb": 5.44}, "method": "Learned potentials made this structure. NEP89 quenched the two films, and PET-MAD relaxed them, and then, with every mass set to 25 u, melted the middle of the stack at 5000 K, held it at 3200 K for 4.5 ps, cooled it to 1400 K in 9 ps and then to 100 K, and relaxed it. r²SCAN in our DFT code at 500 eV (PAW, Γ point, dipole correction) then relaxed it for up to 12 steps, towards 0.12 eV/Å. Atoms tagged 0 stayed where the potentials put them, and those tagged 2 moved as one body. The undoped stacks' and crystalline oxides' values were calculated beforehand in our DFT code, with the same PAW files. A threshold shift is the vacuum step of a blank, which is the same stack with a layer of HfO₂, less this stack's. The learned potential is poor for open 4f shells, so it melted Y in place of Dy, and only the DFT relaxation tells the two apart. There Dy is trivalent, with its 4f electrons held in the core, so their levels are left out of the gap.", "check_against_measurements": "This method missed its check: for six elements, differences between mean shifts were 0.32 V off, where 0.25 was allowed and predicting no change gives 0.44. That supports a large change's direction, and not its size. The other quantities are unchecked. Measured with Dy alone, in other stacks: about −0.25 V from a 1 nm cap, of which an unknown share reached the interface (Van Elshocht et al., Journal of Vacuum Science and Technology B 27, 209, 2009). No measured shift was compared for Nb.", "limits": "There is no silicon channel, gate metal or fixed charge, and the layer was put at the interface by hand. The potentials have no explicit long-range electrostatics. PET-MAD's energies favour large dipoles more than r²SCAN's do, so it probably exaggerates differences between layers. The slab's free faces can set its gap. The melt's height is fixed by an assumed volume for each oxide, which the added thickness mostly repeats.", "note": "This is one small glass. Its step scatters from glass to glass by 0.6 to 1.2 V, depending on the layer, so only the mean of many is a prediction. A state's shares are as our DFT code divides it among the atoms, and another division would give other shares.", "caution": "Some of these results are doubtful; see the notes after them.", "zero_of_the_shifts": "The blank only adds HfO₂ to HfO₂, which should shift nothing, yet its vacuum step lies 0.26 ± 0.05 V from that of the stack with no layer, for an unknown cause. So the zero of these shifts is unsure by about that much, and those from the blank were mostly more negative than the measured ones. This layer's mean shift is negative from the blank and positive from the stack with no layer, so the calculation doesn't show which way it moves a threshold.", "threshold_shift_of_all_cells_V": {"mean": -0.151, "standard_error": 0.07, "cells": 128, "mean_from_the_stack_with_no_layer": 0.113}, "r2SCAN": {"vacuum_step_hafnia_less_silica_eV": 0.189, "slab_gap_eV": 3.054, "highest_filled_state_shares": {"Si": 0.0, "O": 0.94, "Hf": 0.05, "Nb": 0.0, "Dy": 0.0}, "lowest_empty_state_shares": {"Si": 0.01, "O": 0.35, "Hf": 0.03, "Nb": 0.6, "Dy": 0.01}, "threshold_shift_V": -1.456, "largest_force_left_eV_per_angstrom": 0.102, "dopants": {"Dy": {"effective_coordination_number": 5.84, "oxygen_bond_angstrom": 2.27, "share_of_its_oxygens_on_Si": 0.1, "share_of_its_oxygens_on_Hf": 0.4}, "Nb": {"effective_coordination_number": 4.16, "oxygen_bond_angstrom": 1.881, "share_of_its_oxygens_on_Si": 0.08, "share_of_its_oxygens_on_Hf": 0.69}}, "Si_O_Si_bridges": 46, "oxygens_on_one_Si": 4, "O_O_bonds": 0}, "structure_from_the_learned_potentials": {"cell_angstrom": [10.5, 10.5, 30.0], "elements": "Si O Si O O O O O O Si O O Si O O O Si O O O Si O O O Si O O O O O Si O Si Si Si Si Si Si O O O O O Si Si O O O Si O O Si O Si Si O O Si O Si O O O O Si O O O O O Si O O O O Hf O O O O Hf O O Hf O Hf Hf O O O O O Hf O Hf O Hf O Hf Hf Hf O Hf O Hf O Hf O Hf O O Hf O O Hf O Hf O O O O O O Hf Hf Hf Hf O O O O Hf O O O O O O O O O Hf O O O O Nb O O O O O O O O Dy Nb Dy O O Nb O Nb O O Nb O Nb O O", "tags": "11010110011110111000000011111010111100011100100100101001100110111001000112222112122212121111211211121212221122211211221112111221122222221111221211111111111111111111111111", "positions_angstrom": [[0.218, 2.544, 13.346], [9.282, 2.502, 12.545], [9.562, 9.841, 6.672], [10.223, 8.718, 11.856], [8.583, 8.67, 6.064], [0.642, 4.079, 13.547], [1.336, 2.835, 9.975], [3.155, 3.699, 8.227], [9.185, 4.072, 5.967], [3.493, 5.684, 11.678], [2.709, 0.605, 10.161], [0.15, 0.471, 10.524], [8.116, 8.272, 9.685], [2.905, 9.26, 7.96], [4.195, 8.955, 10.262], [5.941, 3.529, 10.21], [2.874, 9.572, 9.551], [1.441, 1.63, 7.663], [7.373, 2.01, 6.146], [2.531, 6.176, 7.677], [7.741, 3.559, 6.598], [5.068, 5.57, 7.957], [2.299, 7.861, 5.736], [6.284, 1.317, 8.418], [1.429, 1.434, 10.786], [9.973, 6.268, 12.773], [9.547, 8.92, 9.35], [4.338, 4.348, 12.149], [7.729, 0.323, 12.687], [8.574, 0.166, 7.689], [7.137, 9.403, 12.205], [7.752, 3.458, 8.254], [4.292, 8.602, 11.847], [6.932, 2.544, 9.328], [5.859, 3.901, 11.798], [7.898, 1.826, 12.113], [7.122, 0.737, 7.162], [2.515, 6.272, 6.059], [0.587, 4.054, 7.682], [1.385, 1.764, 12.397], [6.474, 2.586, 12.633], [3.372, 5.595, 10.071], [2.121, 0.061, 5.758], [1.067, 1.28, 6.094], [9.212, 7.476, 12.089], [4.037, 5.784, 5.582], [10.129, 0.573, 5.759], [1.577, 8.756, 10.066], [3.575, 5.255, 8.511], [0.416, 9.106, 7.184], [6.803, 5.082, 12.428], [7.108, 8.424, 6.763], [9.145, 3.334, 19.371], [5.492, 5.781, 6.396], [1.964, 9.177, 6.633], [7.243, 9.283, 10.601], [5.583, 9.267, 12.582], [1.657, 3.068, 8.399], [7.347, 8.009, 8.322], [0.842, 5.674, 13.482], [8.491, 7.024, 10.682], [6.373, 9.893, 6.603], [4.376, 7.002, 12.04], [2.094, 5.862, 12.443], [0.142, 9.36, 10.436], [0.985, 2.749, 5.384], [1.237, 5.369, 5.511], [7.843, 1.873, 10.492], [6.233, 7.219, 6.13], [6.572, 4.59, 6.07], [0.334, 4.105, 6.082], [0.121, 1.838, 14.753], [8.108, 7.31, 16.898], [2.286, 8.128, 22.795], [0.523, 3.194, 24.61], [4.035, 7.014, 23.082], [5.78, 5.607, 22.596], [0.713, 1.543, 20.719], [8.962, 9.875, 15.699], [7.539, 0.387, 24.547], [5.613, 10.482, 20.627], [4.031, 3.198, 24.608], [0.529, 0.385, 24.553], [4.028, 1.763, 23.083], [6.101, 3.621, 18.677], [0.535, 7.011, 23.088], [9.281, 1.245, 16.131], [7.526, 3.197, 24.606], [5.746, 0.978, 18.888], [7.502, 6.697, 20.775], [4.086, 1.547, 20.889], [1.47, 9.921, 14.971], [9.277, 4.347, 24.183], [0.375, 4.187, 17.532], [5.871, 5.266, 20.479], [2.273, 0.351, 22.598], [7.476, 7.733, 18.853], [5.864, 8.678, 19.831], [9.202, 5.146, 20.572], [2.277, 4.346, 24.183], [4.212, 2.57, 18.804], [5.778, 2.878, 22.788], [2.323, 0.478, 20.383], [4.027, 5.638, 24.549], [0.525, 1.76, 23.081], [4.041, 8.446, 24.61], [7.358, 8.8, 15.745], [0.251, 6.904, 20.964], [5.78, 4.348, 24.177], [7.534, 8.447, 24.608], [5.785, 8.131, 22.786], [3.653, 8.042, 19.642], [0.548, 4.348, 20.572], [9.278, 5.607, 22.602], [2.432, 5.036, 20.515], [7.426, 4.086, 20.838], [9.288, 9.599, 24.179], [9.288, 8.129, 22.795], [6.44, 7.133, 14.765], [2.315, 3.176, 19.302], [9.132, 8.834, 19.343], [0.539, 8.444, 24.616], [3.751, 4.226, 17.528], [5.844, 1.95, 15.079], [4.861, 10.34, 17.247], [7.53, 1.763, 23.077], [5.788, 9.596, 24.178], [5.774, 6.27, 18.557], [4.159, 6.598, 20.992], [5.782, 0.354, 22.596], [7.526, 5.639, 24.555], [7.534, 7.014, 23.082], [4.031, 0.387, 24.552], [2.276, 2.875, 22.798], [9.283, 0.354, 22.592], [2.271, 5.602, 22.6], [4.245, 4.107, 20.389], [9.281, 6.246, 18.879], [0.19, 1.447, 17.703], [3.969, 6.536, 16.116], [0.529, 5.636, 24.56], [2.286, 9.596, 24.184], [7.313, 1.32, 20.867], [9.277, 2.881, 22.79], [3.03, 9.281, 12.603], [7.994, 8.204, 12.956], [2.98, 10.454, 14.124], [5.866, 4.357, 15.445], [6.497, 9.101, 17.503], [1.645, 9.1, 19.734], [3.935, 9.529, 15.397], [3.719, 8.706, 17.777], [7.806, 2.23, 15.176], [6.184, 0.045, 15.494], [2.283, 6.527, 19.228], [9.94, 5.955, 16.678], [0.224, 7.891, 19.339], [2.279, 8.052, 16.108], [1.028, 6.394, 14.917], [8.626, 5.261, 14.966], [4.978, 5.366, 16.983], [0.594, 7.682, 17.451], [0.478, 2.879, 18.82], [4.047, 1.51, 14.057], [4.799, 1.902, 16.748], [6.988, 5.468, 14.325], [3.803, 9.54, 20.934], [7.452, 2.399, 19.301], [3.23, 0.745, 18.526], [8.066, 1.542, 17.821]]}, "structure_after_r2SCAN": {"cell_angstrom": [10.5, 10.5, 30.0], "elements": "Si O Si O O O O O O Si O O Si O O O Si O O O Si O O O Si O O O O O Si O Si Si Si Si Si Si O O O O O Si Si O O O Si O O Si O Si Si O O Si O Si O O O O Si O O O O O Si O O O O Hf O O O O Hf O O Hf O Hf Hf O O O O O Hf O Hf O Hf O Hf Hf Hf O Hf O Hf O Hf O Hf O O Hf O O Hf O Hf O O O O O O Hf Hf Hf Hf O O O O Hf O O O O O O O O O Hf O O O O Nb O O O O O O O O Dy Nb Dy O O Nb O Nb O O Nb O Nb O O", "tags": "11010110011110111000000011111010111100011100100100101001100110111001000112222112122212121111211211121212221122211211221112111221122222221111221211111111111111111111111111", "positions_angstrom": [[0.192, 2.374, 13.318], [9.257, 2.414, 12.523], [9.562, 9.841, 6.672], [10.223, 8.59, 11.804], [8.583, 8.67, 6.064], [0.667, 3.899, 13.467], [1.338, 2.767, 9.963], [3.155, 3.699, 8.227], [9.185, 4.072, 5.967], [3.495, 5.592, 11.677], [2.725, 0.529, 10.155], [0.164, 0.352, 10.422], [8.146, 8.184, 9.677], [2.905, 9.26, 7.96], [4.227, 8.864, 10.238], [5.888, 3.454, 10.156], [2.9, 9.5, 9.56], [1.441, 1.63, 7.663], [7.373, 2.01, 6.146], [2.531, 6.176, 7.677], [7.741, 3.559, 6.598], [5.068, 5.57, 7.957], [2.299, 7.861, 5.736], [6.284, 1.317, 8.418], [1.416, 1.338, 10.741], [9.97, 6.125, 12.711], [9.589, 8.774, 9.297], [4.313, 4.238, 12.118], [7.736, 0.235, 12.645], [8.574, 0.166, 7.689], [7.164, 9.307, 12.192], [7.752, 3.458, 8.254], [4.315, 8.484, 11.823], [6.941, 2.524, 9.32], [5.825, 3.78, 11.749], [7.875, 1.745, 12.094], [7.122, 0.737, 7.162], [2.515, 6.272, 6.059], [0.587, 4.054, 7.682], [1.339, 1.604, 12.348], [6.422, 2.456, 12.572], [3.352, 5.563, 10.067], [2.121, 0.061, 5.758], [1.067, 1.28, 6.094], [9.206, 7.354, 12.07], [4.037, 5.784, 5.582], [10.129, 0.573, 5.759], [1.616, 8.654, 10.054], [3.575, 5.255, 8.511], [0.416, 9.106, 7.184], [6.816, 4.927, 12.331], [7.108, 8.424, 6.763], [9.032, 2.843, 19.282], [5.492, 5.781, 6.396], [1.964, 9.177, 6.633], [7.313, 9.221, 10.592], [5.608, 9.15, 12.537], [1.657, 3.068, 8.399], [7.347, 8.009, 8.322], [0.816, 5.494, 13.425], [8.475, 6.92, 10.659], [6.373, 9.893, 6.603], [4.41, 6.886, 12.022], [2.096, 5.761, 12.436], [0.166, 9.237, 10.396], [0.985, 2.749, 5.384], [1.237, 5.369, 5.511], [7.856, 1.847, 10.468], [6.233, 7.219, 6.13], [6.572, 4.59, 6.07], [0.334, 4.105, 6.082], [0.084, 1.623, 14.698], [8.066, 6.879, 16.8], [2.163, 7.572, 22.698], [0.4, 2.639, 24.514], [3.912, 6.459, 22.985], [5.657, 5.052, 22.5], [0.618, 1.036, 20.596], [8.929, 9.518, 15.59], [7.416, -0.168, 24.45], [5.504, 9.974, 20.538], [3.908, 2.643, 24.512], [0.406, -0.17, 24.456], [3.905, 1.208, 22.987], [5.99, 3.13, 18.63], [0.412, 6.456, 22.992], [9.232, 0.884, 16.04], [7.403, 2.642, 24.51], [5.661, 0.49, 18.808], [7.386, 6.154, 20.653], [3.973, 1.023, 20.788], [1.352, 9.619, 14.931], [9.154, 3.792, 24.087], [0.219, 3.679, 17.425], [5.76, 4.735, 20.382], [2.15, -0.204, 22.502], [7.382, 7.24, 18.76], [5.786, 8.174, 19.745], [9.092, 4.626, 20.474], [2.153, 3.791, 24.087], [4.098, 2.099, 18.719], [5.655, 2.323, 22.692], [2.217, -0.046, 20.288], [3.904, 5.083, 24.453], [0.401, 1.205, 22.985], [3.918, 7.891, 24.514], [7.348, 8.41, 15.686], [0.151, 6.374, 20.868], [5.656, 3.793, 24.081], [7.411, 7.892, 24.511], [5.662, 7.576, 22.69], [3.57, 7.524, 19.538], [0.439, 3.83, 20.467], [9.154, 5.052, 22.506], [2.314, 4.538, 20.414], [7.314, 3.547, 20.755], [9.164, 9.044, 24.083], [9.165, 7.573, 22.698], [6.435, 6.76, 14.671], [2.203, 2.718, 19.165], [9.008, 8.341, 19.294], [0.416, 7.888, 24.519], [3.648, 3.764, 17.41], [5.787, 1.551, 15.063], [4.806, 9.883, 17.186], [7.407, 1.208, 22.981], [5.664, 9.041, 24.082], [5.643, 5.784, 18.44], [4.046, 6.074, 20.884], [5.659, -0.201, 22.5], [7.402, 5.084, 24.459], [7.411, 6.459, 22.986], [3.908, -0.168, 24.455], [2.153, 2.32, 22.702], [9.16, -0.202, 22.495], [2.148, 5.047, 22.504], [4.123, 3.594, 20.313], [9.192, 5.755, 18.781], [0.126, 0.942, 17.609], [3.798, 6.119, 15.983], [0.406, 5.08, 24.464], [2.163, 9.041, 24.087], [7.212, 0.791, 20.775], [9.154, 2.326, 22.693], [3.017, 9.107, 12.554], [8.007, 8.103, 12.948], [2.867, 10.202, 14.121], [5.795, 3.988, 15.36], [6.443, 8.648, 17.423], [1.534, 8.599, 19.643], [3.824, 9.193, 15.316], [3.657, 8.244, 17.687], [7.745, 1.875, 15.089], [6.128, -0.375, 15.421], [2.168, 6.033, 19.126], [9.894, 5.515, 16.609], [0.105, 7.402, 19.272], [2.162, 7.731, 16.054], [0.955, 6.145, 14.885], [8.624, 4.889, 14.84], [4.818, 4.954, 16.851], [0.5, 7.253, 17.391], [0.369, 2.382, 18.731], [3.999, 1.216, 14.03], [4.736, 1.461, 16.704], [6.966, 5.09, 14.265], [3.703, 9.016, 20.818], [7.342, 1.899, 19.23], [3.137, 0.265, 18.422], [7.973, 1.11, 17.7]]}, "notes_on_the_results": {"known_limit": "Where our DFT code holds a lanthanide's 4f shell in the core, it uses pslibrary's PAW files with an added f projector. That projector was set by agreement with VASP, so a repeat in VASP isn't wholly independent. "}, "run_times": ["melt and quench of 2 cells with the learned potential PET-MAD, 64 runs (170 atoms): 2,602 to 6,623 s each on 4 vCPUs (AMD EPYC, Intel Xeon).", "r²SCAN relaxation in our DFT code, 128 runs (170 atoms): 112 to 731 s each on 16 vCPUs (AMD EPYC, Intel Xeon).", "HSE06 single point in our DFT code, 4 runs (170 atoms): 587 to 910 s each on 16 vCPUs (AMD EPYC, Intel Xeon)."]}